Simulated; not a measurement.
{"step": "SiH2Cl2* → SiHCl2* + H*", "face": "Mo(321)", "about": "Part of a network of reactions for the thermal atomic layer deposition of Mo on itself. The slab was cut from the crystal at rev-vdW-DF2's lattice (a = 3.149 Å), and is 8.2 Å thick, with its lowest 45% of atoms held. It has narrow (110) terraces, between close-packed steps. In rev-vdW-DF2's tests of this slab with Cl, CO and an adatom, a finer k-mesh than the energies' moved an energy of adsorption by up to 0.02 eV (0.9%), a wider cell (where the site was the same) by 0.010 eV (0.5%), and more held layers by 0.007 eV (0.4%), where the percentages are of those energies' mean size.", "method": "Plane-wave PAW DFT in our DFT code. rev-vdW-DF2 made the structures and vibrations, from starts that learned potentials proposed, and r²SCAN+rVV10, optB88-vdW and RPBE are single points on those structures. optB88-vdW is close kin to rev-vdW-DF2, so their agreement shows little, and RPBE has no dispersion, so it binds large fragments too weakly. A star marks what is adsorbed. Each fragment is alone in its cell on a clean face, where a film that grows is crowded and rough. Energies are electronic, with no zero-point energy unless they say so. The slab is Mo66, with its lowest 30 atoms held, in a cell of 1.11 nm² by 27.5 Å, with a dipole correction. Its k-mesh is 2×2 shifted for structures and 3×3 for energies, which are extrapolated from a Gaussian smearing of 0.2 eV. Each energy had a search for lower electronic states. rev-vdW-DF2's also tested for a magnet, and the other methods have spin only where it found one. Wavenumbers are with the slab held still, so by the reduced mass the stretch of a bond to one of its atoms is too low, by up to about half where that atom is much the lighter. Reactants and products are each at their lowest found, and apart, from runs that aren't among those timed here. For a metal complex that any cycle doses, a whole silane, H2, O2, O3 and N2O, that is only among the forms in which it lands from the gas. Free molecules and solids were relaxed in rev-vdW-DF2 too, in cells and meshes of their own, and each method has one cutoff for them and the slab. Atoms count as bonded within 1.22 times the sum of their covalent radii plus 0.1 Å, and hollows of different stacking aren't told apart.", "search": "The learned potential PET-MAD began 18 scans and 40 guesses with the bonds half made, and refined the lowest, which it also tried at 24 other places. Another learned potential climbed from 32 copies of the lowest tops. DFT tried 2 of the lowest paths, and a lower one may exist. Moves between sites and conformers are taken to be faster than the step. One calculator jumped between all these structures, which is the likely cause of any warning on its trajectory's energy.", "known_errors": ["Against 15 barriers of small molecules on Ru, Rh, Ir and NiAl, derived from measurements (three are those of functionals that match molecular beams, one of them RPBE), the mean absolute error was 0.41 eV (46% of the mean size) in rev-vdW-DF2, 0.50 (55%) in r²SCAN+rVV10, 0.35 (39%) in optB88-vdW and 0.16 (18%) in RPBE. On average rev-vdW-DF2 put the 7 from the gas 0.56 eV (77%) too low, the 5 splittings on the surface 0.29 eV (31%) too low and the 3 recombinations 0.28 eV (22%) too high. In rev-vdW-DF2, 29 differences between them of over 0.2 eV (0.87 on average) were 58% off, and 86% had the right sign. So rev-vdW-DF2 missed our pass mark (0.2 eV and 25%, with differences under 50% off and 85% right in sign). RPBE met it. Trends between faces are barely tested. No measured case had a halogen, a precursor or a large ligand, or was on Mo or a silicide.", "A random 162 steps were searched again on PET-MAD alone, about three times as hard and from another seed. In rev-vdW-DF2 its top was over 0.1 eV lower (about 14% of a typical barrier) in 24, and that much higher in 11. Only 10 of the lower ones were converged saddles that lead to the products, and those were at most 0.5 eV lower.", "As a test of the program alone, VASP made r²SCAN+rVV10 single points on the same structures for 1099 steps of smaller fragments without spin. Its barriers differed from our DFT code's by a mean 0.004 eV (0.6% of their mean size), and by at most 0.03."], "outcome": "The top is a saddle that was converged on DFT's forces, with a negative curvature along its mode. DFT relaxations from its two sides gave the structures before and after it. Those could stop at 0.05 eV/Å, so either may be a shelf and no true minimum. The saddle's mode hardly changes the reacting Si–H distance, so it's mainly another motion, such as a turn, a slide or an approach to the slab.", "top_above_the_reactants_eV": {"rev-vdW-DF2": 0.07, "r²SCAN+rVV10": 0.1, "optB88-vdW": 0.1, "RPBE": 0.2, "range": "0.13 eV, 111% of their mean size (0.03 eV without RPBE)"}, "top_above_the_free_molecule_eV": {"rev-vdW-DF2": -0.76, "r²SCAN+rVV10": -0.86, "optB88-vdW": -0.77, "RPBE": 0.26, "range": "1.12 eV, 169% of their mean size (0.10 eV without RPBE)", "signs": "differ, but only by RPBE's"}, "reaction_energy_eV": {"rev-vdW-DF2": -2.81, "r²SCAN+rVV10": -3.07, "optB88-vdW": -2.59, "RPBE": -2.62, "range": "0.48 eV, 17% of their mean size (0.48 eV without RPBE)", "signs": "agree"}, "rates": {"about": "By transition-state theory, at kT/h over the highest in free energy of the top and the two sides, with no tunnelling, diffusion or count of equivalent paths. Where two fragments meet, a constant is per site, and is to be multiplied by both coverages. The adsorbate's atoms vibrate harmonically on a rigid slab, with imaginary modes and those under 50 cm⁻¹ raised to that, which understates the entropy of what is loosely bound.", "°C": [200, 300, 400], "forward": {"rev-vdW-DF2_zero_point_change_to_the_top_eV": -0.07, "rev-vdW-DF2_prefactor_over_the_top_at_300_°C_per_s": "4.6e+12", "log10_rate_constant_per_s": {"rev-vdW-DF2": [12.7, 12.7, 12.7], "r²SCAN+rVV10": [12.2, 12.4, 12.4], "optB88-vdW": [12.3, 12.4, 12.5], "RPBE": [11.3, 11.5, 11.7], "range": [1.4, 1.2, 1.0], "range_without_RPBE": [0.5, 0.3, 0.3]}}, "backward": {"rev-vdW-DF2_zero_point_change_to_the_top_eV": 0.0, "rev-vdW-DF2_prefactor_over_the_top_at_300_°C_per_s": "2.8e+13", "log10_rate_constant_per_s": {"rev-vdW-DF2": [-17.2, -11.8, -8.0], "r²SCAN+rVV10": [-20.4, -14.5, -10.3], "optB88-vdW": [-15.3, -10.2, -6.7], "RPBE": [-16.6, -11.3, -7.6], "range": [5.1, 4.3, 3.6], "range_without_RPBE": [5.1, 4.3, 3.6]}}, "from_the_gas": {"about": "Of an ideal gas that is trapped at every collision, and then either leaves or takes this step, on 15 sites a nm².", "collisions_per_site_and_s_at_10_Pa": [8000.0, 7300.0, 6700.0], "log10_chance_per_collision": {"rev-vdW-DF2": [0.0, 0.0, 0.0], "r²SCAN+rVV10": [0.0, 0.0, 0.0], "optB88-vdW": [0.0, 0.0, 0.0], "RPBE": [-6.1, -5.5, -5.1], "range": [6.1, 5.5, 5.1], "range_without_RPBE": [0.0, 0.0, 0.0]}}}, "in_rev-vdW-DF2": {"apart": {"SiH2Cl2*": "Cl to 1 Mo (×2)", "SiHCl2*": "Cl to 1 Mo (×2); Si to 6 Mo; H to 1 Mo", "H*": "H to 2 Mo"}, "along_the_path": {"before": {"eV_against_the_top_on_the_structures_mesh": -0.06, "parting_Si2–H4_Å": 1.49, "bonded": "Cl to 1 Mo (×2)"}, "top": {"eV_against_the_top_on_the_structures_mesh": 0.0, "parting_Si2–H4_Å": 1.54, "bonded": "Cl to 1 Mo (×2)"}, "after": {"eV_against_the_top_on_the_structures_mesh": -4.58, "parting_Si2–H4_Å": 3.35, "bonded": "Cl to 2 Mo; Si to 6 Mo; H to 3 Mo; Cl to 3 Mo"}}, "at_the_top": {"bonds_to_the_slab_Å": {"Cl1–Mo(s)": [2.65], "Cl5–Mo(s)": [2.65]}, "own_bonds_Å": {"Cl1–Si2": 2.12, "Si2–H3": 1.49, "Si2–H4": 1.54, "Si2–Cl5": 2.13}, "bader_charge_e": -0.25, "bader_charges_e": {"Cl1": -0.75, "Si2": 2.49, "H3": -0.62, "H4": -0.62, "Cl5": -0.75}, "work_function_eV": {"clean": 4.45, "with_it": 4.04}, "d_band_centre_of_the_bonded_atoms_when_clean_eV": -0.15, "largest_move_of_a_slab_atom_Å": 0.13, "wavenumbers_cm-1": "140i 21 46 50 119 127 144 329 376 435 535 701 737 1650 2132", "structure_Å": "Cl1 0.00 0.00 2.45; Si2 -0.57 2.04 2.29; H3 -0.18 2.59 3.62; H4 0.10 2.70 1.07; Cl5 -2.70 2.05 2.38; Mo(s) -0.65 -0.98 0.08; Mo(s) -2.72 0.89 0.00"}}, "notes": ["SiH2Cl2* is taken as it lands from the gas, with no full bond from its Si to the slab. A form with one may be much lower, and may be the one in which it lands on another face.", "Past the top further bonds part, to give SiH* + 2 Cl* + H*, so the path doesn't end at the equation's products, and any backward rate follows only from detailed balance."], "doubts": ["Some of these results are doubtful; see the notes after them."], "notes_on_the_results": {"doubts": ["On PET-MAD the molecule broke as it landed in 98 of 112 tries, so it probably also has a faster way to split than this one."]}, "run_times": ["a search for a fragment's poses with the learned potential PET-MAD (71 atoms): 873 s on 16 vCPUs (Intel Xeon).", "a search for a step's saddles with the learned potential PET-MAD (71 atoms): 929 s on 16 vCPUs (AMD EPYC).", "rev-vdW-DF2 search for a saddle and its ends in our DFT code, with the learned potential PET-MAD choosing the steps, 2 runs (71 atoms): 134 to 672 s each on 16 vCPUs (AMD EPYC).", "rev-vdW-DF2 relaxation of a slab in our DFT code (66 atoms): 29 s on 16 vCPUs (AMD EPYC).", "rev-vdW-DF2 single point on a slab in our DFT code, with a search for lower electronic states, 3 runs (66 to 71 atoms): 27 to 646 s each on 16 vCPUs (AMD EPYC, Intel Xeon).", "r²SCAN+rVV10 single point on a slab in our DFT code, with a search for lower electronic states, 2 runs (66 to 71 atoms): 185 s each on 16 vCPUs (AMD EPYC).", "optB88-vdW single point on a slab in our DFT code, with a search for lower electronic states, 2 runs (66 to 71 atoms): 40 to 59 s each on 16 vCPUs (AMD EPYC).", "RPBE single point on a slab in our DFT code, with a search for lower electronic states, 2 runs (66 to 71 atoms): 35 to 143 s each on 16 vCPUs (AMD EPYC, Intel Xeon).", "searches for saddles and their ends with a learned potential, and not DFT (71 atoms): 25 s on one shared H100.", "rev-vdW-DF2 force constants of an adsorbate by finite differences in our DFT code (71 atoms): 430 s on 16 vCPUs (AMD EPYC)."]}